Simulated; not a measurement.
{"formula": "Li3Cd2IrO6", "space_group": "C2/m", "property": "magnetic ground state among collinear orders", "method": {"name": "r²SCAN", "program": "dft", "known_error": "On oxides and halides that come out as metals without a U in our tests, it told rightly whether a magnet has a net moment or is an antiferromagnet in 25 of 44, and gave moments to 32 of 38 that have no magnetic order. Its competing phases and elements may have used any of our builds. Put on one zero, their energies agreed within 0.13 meV per atom in nine of ten, but about one magnetic run in fifty ended in another state."}, "notes": ["The moments are spins alone, and a site's is that within a sphere whose radius is about 0.4 of its atom's shortest bond. That holds only a third to three quarters of a 4d or 5d ion's spin.", "A label such as O1 counts that element's sites, in the structure's order.", "The values with spin–orbit coupling rest on a further run, with no atom moved and the spins started along c. All the others leave it out.", "The ground state's two gaps alone don't show whether spin–orbit coupling has inverted the bands.", "Without a U, r²SCAN can turn an insulating oxide or halide with moments into a metal.", "The magnetic orders were compared without spin–orbit coupling, which is strong on Ir, and can change which is lowest.", "r²SCAN can give a metal moments that are too large, or that the real one lacks, and can choose the wrong order."], "caution": "Some of these results are doubtful; see the notes after them.", "structure": {"cell": {"a": 5.484, "b": 9.925, "c": 5.131, "beta": 109.01}, "sites": [["Li", "2a", 0, 0, 0], ["Li", "4g", 0, 0.3698, 0], ["Cd", "4h", 0, 0.1715, 0.5], ["Ir", "2d", 0, 0.5, 0.5], ["O", "4i", 0.2727, 0, 0.7319], ["O", "8j", 0.215, 0.3594, 0.7406]], "relaxed_in": "r²SCAN", "starting_structure": "a calculated one, made by putting other elements into a structure from the Materials Project or the Crystallography Open Database and relaxing it with the learned potential PET-OMat"}, "values": {"magnetic_order": "antiferromagnetic", "kind_of_order_is_decided_in_this_method": false, "net_moment_μB_per_formula_unit": 0.0, "site_moments_μB": {"Ir": [0.87, -0.87], "O1": [0.1, -0.1], "O2": [0.12, -0.12]}, "with_spin_orbit": {"sizes_of_spin_moments_μB": {"Ir": 0.77}}, "without_it_on_the_same_k_points": {"sizes_of_spin_moments_μB": {"Ir": 0.87}}, "list_of_orders": [{"order": "the ground state's order (spins opposed in all of the Ir–Ir pairs at 5.13 Å, none at 5.48 Å and none at 5.67 Å)", "energy_meV_per_magnetic_atom": -4.6}, {"order": "parallel spins", "energy_meV_per_magnetic_atom": 0}, {"order": "spins opposed in half of the Ir–Ir pairs at 5.13 Å, half at 5.48 Å and 1/4 at 5.67 Å", "energy_meV_per_magnetic_atom": 27}, {"order": "spins opposed in none of the Ir–Ir pairs at 5.13 Å, all at 5.48 Å and half at 5.67 Å", "energy_meV_per_magnetic_atom": 50}]}, "ground_state": {"method": "r²SCAN", "program": "dft", "energy_above_hull_meV_per_atom": 70}, "notes_on_the_results": {"notes": ["By their coarse meshes of k-points, the list's energies can be several meV off.", "The magnetic order is undecided, since the lowest states are too close to rank with confidence. One of them has a net moment of 2.0 μB per formula unit, and the values are for another. Spins are opposed in all of the Ir–Ir pairs at 5.13 Å and in none at 5.48 Å. The spins form alternating (001) layers, 4.9 Å apart.", "This is the lowest state found from eight collinear starts. The list's distances and energies, per Ir, are from rougher runs with fewer k-points, on the structure relaxed from parallel spins. With the full k-points, and relaxed only where that promised a gain, this state lies 2.9 meV per Ir below parallel spins. Relaxing this order promised next to no gain, so its structure is the one to which the parallel start relaxed. The list leaves out further states, from +52 up.", "By the formula's charges, its Ir has four 5d electrons, and in an octahedron spin–orbit coupling usually leaves such an ion with no moment (J = 0). So the real crystal may well have no moments on Ir, and no order of them. In our tests K₂OsBr₆ and Ba₂YIrO₆ kept their moments even with the coupling, though both are really non-magnetic (Warzanowski et al., doi:10.1103/PhysRevB.108.125120, 2023; and Hammerath et al., arXiv:1707.06027, 2017)."]}}